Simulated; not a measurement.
{"formula": "Zr2V3Ru", "space_group": "P6_3/mmc", "property": "surface energy and work function", "of": {"face": "(0 0 0 1)", "terminations": ["Ru, with Zr at 0.49 Å beneath it as cut", "Zr, with 3 V at 1.55 Å beneath it as cut"]}, "method": {"name": "r²SCAN on a slab", "program": "dft", "known_error": "In our r²SCAN tests on four faces of Fe and Ni, work functions were 0.25 to 1.0 eV too low, and Fe's mean surface energy matched measurement; other magnets' are untested."}, "notes": ["The slab was started in the crystal's magnetic order, and no other was tried at the face.", "The surface stress is rough: in our test on one face of a metal, it went from 0.8 to 1.9 N/m with the mesh and the thickness.", "The moments are sizes, for each element's outermost atoms, however deep those lie. Each is within a sphere whose radius is about 0.4 of its atom's shortest bond, so a change in that bond at the face changes the value by that alone.", "The cut breaks 24.8 Zr–V (2.95 Å), 12.4 V–Ru (2.56 Å), 12.4 Zr–Ru (3.09 Å) and 12.4 Zr–Zr (3.20 Å) bonds per nm², for the two new faces together.", "The slab's two sides differ, so its energy and stress are their means, and any pair of numbers is in the order of the terminations.", "The slab is bare and stoichiometric. A learned potential (PET-OMat) chose its cut and starting positions, from which r²SCAN relaxed it, with its middle held. A reconstruction may have been missed, and no other thickness was tried.", "The remaining notes are on the crystal's structure and ground state.", "A real form can lie above another if it is made at high pressure or temperature. DFT can also misrank two forms, as r²SCAN puts rutile above anatase, and hcp Co above bcc."], "caution": "The crystal's structure or ground state is in some doubt; see the notes after the results.", "structure": {"cell": {"a": 5.286, "c": 8.177}, "sites": [["Zr", "4f", "1/3", "2/3", 0.0597], ["V", "6h", 0.8314, 0.6628, 0.25], ["Ru", "2a", 0, 0, 0]], "relaxed_in": "r²SCAN", "starting_structure": "a calculated one from the Materials Project", "slab": {"atoms": 24, "thickness_A": 16.4, "surface_cell": {"a": 5.29, "b": 5.29, "gamma": 120.0}}}, "values": {"mean_surface_energy_J_per_m2": 2.74, "work_function_eV": [3.54, 2.97], "mean_tensile_surface_stress_averaged_over_directions_N_per_m": 3.0, "outer_atoms_move_out_from_slab_middle_A": [{"Ru": -0.23}, {"Zr": -0.11}], "moment_within_spheres_of_topmost_atoms_μB": [{"V": {"least": 0.18, "greatest": 0.58}}, {"V": {"least": 1.19, "greatest": 1.8}}], "their_moment_within_spheres_in_the_crystal_μB": [{"V": {"least": 0, "greatest": 0.39}}, {"V": {"least": 0, "greatest": 0.39}}]}, "ground_state": {"method": "r²SCAN", "program": "dft", "energy_above_hull_meV_per_atom": 11, "magnetic_order": "antiferromagnetic", "kind_of_order_is_decided_in_this_method": false}, "notes_on_the_results": {"notes": ["Another cut of this face gives 2.5 J/m², as the mean of its two sides.", "Another cut of this face gives 2.71 J/m².", "The remaining notes are on the crystal's structure and ground state.", "The crystal lies 11 meV per atom above another structure of this formula, one built by analogy with a form of Zr₂V₃Fe, in space group R-3m.", "The magnetic order is undecided, since the lowest states are too close to rank with confidence. DFT often gives a metal weak moments that the real one lacks, so this one's may not be real."]}, "run_times": {"this_property": ["The learned potential PET-OMat, first guess at the structure, which DFT may not use (12 atoms): 10 s on 4 vCPUs (Intel Xeon).", "The learned potential PET-OMat, screening and relaxations of candidate slabs, 3 runs (at most 96 atoms): from 51 s (1 face) to 3.3 min (12 faces) on 16 vCPUs (AMD EPYC), summing to 5.5 min.", "r²SCAN relaxation in a fixed cell, 6 runs (spin-polarised, cell with vacuum): from 2.9 min (36 atoms, 35 k-points, 6 steps) to 13 min (48 atoms, 28 k-points, 16 steps) on 16 vCPUs (AMD EPYC), summing to 43 min.", "r²SCAN single point, 11 runs (spin-polarised): from 51 s (12 atoms, 968 k-points) to 15 min (24 atoms, 528 k-points) on 16 vCPUs (AMD EPYC), summing to 61 min.", "Together these used 29 vCPU-hours.", "These runs were for 6 cuts of its faces together."]}}